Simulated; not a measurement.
{"title": "HCl adding across the Ti–N back bond (to *NH) of (*N)₂(*NH)TiF, on β-Si₃N₄(0001) with 6.0 NH₂ and 6.0 NH per nm²", "sort": "addition across a back bond", "process": "chemical etching, by neutral molecules or atoms in a vacuum, with no ions, light or solvent", "equation": "(*N)₂(*NH)TiF + HCl(g) → (*N)₂TiClF···*NH₂", "notation": "A star marks an atom that is bound to the rest of the solid, a dot a dangling bond, and (g) one molecule or atom in the gas.", "surface": "β-Si₃N₄(0001) with 6.0 NH₂ and 6.0 NH per nm². Ti took the place of the reacting Si atom. On the reacting Ti atom, F took the place of NH₂.", "molecules": ["HCl, hydrogen chloride"], "series": [{"series": "A molecule breaks one of a surface atom's bonds (the proton's relay: none; the surface: β-Si₃N₄(0001) with 6.0 NH₂ and 6.0 NH per nm²; the site: 1; the bond: to *NH (a back bond); the atom's end groups: F; the atom's bonds to the solid: 3; the reacting element: Ti)", "what_changes": "the etchant", "here": "HCl"}, {"series": "A molecule breaks one of a surface atom's bonds (the etchant: HCl; the proton's relay: none; the surface: β-Si₃N₄(0001) with 6.0 NH₂ and 6.0 NH per nm²; the site: 1; the bond: to *NH (a back bond); the atom's end groups: F; the atom's bonds to the solid: 3)", "what_changes": "the reacting element", "here": "Ti"}, {"series": "A molecule breaks one of a surface atom's bonds (the etchant: HCl; the proton's relay: none; the surface: β-Si₃N₄(0001) with 6.0 NH₂ and 6.0 NH per nm²; the site: 1; the atom's end groups at first: F; the reacting element: Ti; the kind of bond: one to the solid; the earlier steps' gas: HF)", "what_changes": "the number of earlier steps on that atom", "here": "0, (*N)₂(*NH)TiF, bond to *NH (a back bond)"}], "method": {"slab": "The slab was cut from the bulk crystal, with five atomic planes. Its lowest layers are held at the bulk's places, and their cut bonds are capped with H. Its top was annealed with the learned potential PET-MAD-S 1.6, and r²SCAN+rVV10 then chose among several forms. For this record DFT relaxed all but the 60 held atoms of the slab's 157 (TiSi₄₄N₆₈H₄₃F), in a periodic cell of 13.16 by 13.16 Å at 120° (1.50 nm²) that is 22.5 Å high. The cell's sides and the held atoms' places were set beforehand, with our DFT code, another plane-wave PAW code.", "dft": "Plane-wave PAW DFT in VASP 6.6.1, with a cutoff of 500 eV, the Γ point alone, Gaussian smearing of 0.01 eV and a dipole correction. Each gas is one molecule in a box, at the same cutoff. The PAW datasets are VASP's Cl_h, F_GW_new, H_GW, N_GW_new, Si and Ti_sv_GW, whose projectors are applied in real space on slabs. Structures were converged on r²SCAN+rVV10's own forces, to 0.03 eV/Å unless a doubt says otherwise, by our optimiser, in which a learned potential only chooses the next point. Each energy is then a single point from a fresh start, with its total moment held at a whole number. Where a closed shell on a slab had orbitals that polarise easily, or a narrow gap, a start with opposed moments was tried too, and a triplet if that won, if the gap was narrow or, in r²SCAN+rVV10, if one atom had filled and empty levels close together. A molecule with a small gap was tried at other total moments. Other methods began from r²SCAN+rVV10's moments, and on a slab kept an open shell's total. The lowest state is given, and that search can miss a lower one. The values in HSE06-D3(BJ), rev-vdW-DF2 and RPBE are such single points on r²SCAN+rVV10's structures, and not those methods' own minima or saddles. RPBE has no dispersion term, so can put a state that dispersion binds, as it does a large adsorbed molecule, far too high. Short launches in RPBE start each run, seed its spins, and print the charges of r²SCAN+rVV10's orbitals, which they then hold still. Their energies and forces, of which VASP can warn, aren't used. HSE06's exact exchange is on VASP's coarser grid (PRECFOCK = Fast), which by an estimate puts about 1% of such cases off by 0.02 to 0.05 eV, or over 10% of a small value.", "search": "Paths were searched with the potential PET-MAD (PET-MAD-S 1.6, learned from r²SCAN without spin), with D3(BJ) added. From 1 choice of reacting atoms it relaxed 283 poses with the bonds half made, tried to climb from 1 of them to saddles, and drove the bonds from 78 other starts, and found 2 paths, repeats included. 2 of the lowest paths were then tried in DFT. A path, or another reaction altogether, may exist. Beside those counts, a second search from 21 new starts, with another learned potential, offered DFT one further path.", "zero_point_terms": "They are harmonic, from the vibrations of 9 atoms at and around the reacting bonds, with all the others held. DFT's are from central differences of 0.03 Å, which soften the turning of an X–H, so that a free H₂'s or HF's reads up to about 200i cm⁻¹. "}, "known_errors": ["Where 17 saddles from the same search were set against experiments, mostly for small molecules on silicon and metals, r²SCAN+rVV10's energy from the gas was off by 0.38 eV on average (70% of their mean size), and too low in 16. Against seven measured activation energies of eliminations from silanes, halodisilanes and germanes in the gas, r²SCAN+rVV10 with zero-point terms was off by 0.18 eV on average (8%), and missed our mark on the changes between like reactions (0.28 eV off, or about 100% of their mean size). On those molecules ωB97M-V (7%) and CCSD(T) (5%) met our marks. The highest step of one atom's removal didn't predict the measured activation energies of eight whole etches of Si and SiO₂, and missed our mark. Three of those, all by halogens or their atoms, had a stage for which no path to a stable product was found, and the other five were off by 0.8 eV on average (about 80%). These checks, and any counts of repeated searches, are from calculations in our DFT code, another code. The quickest 26 of 28 steps that were searched afresh in both codes had the same sort of outcome, though in one a search found only a part of the path. Their r²SCAN+rVV10 barriers and other energies differed by a mean 0.018 eV (under 2%), and by at most 0.05 eV but for two reaction energies (0.13 and 0.28 eV), whose searches probably found different products. The other 2 weren't compared.", "In a random 44 steps with a whole barrier, a harder search from another seed moved that by a mean 0.04 eV (3%), and lowered no highest saddle by over 0.05 eV, but in two it found only a barrier 0.3 or 0.5 eV (5 or 48%) higher. Of eight with a partial or stray path, it lowered one by 1.05 eV (75% of those barriers' mean). Of 11 with no barrier, it gave a saddle in one. ", "Energies are electronic ones, extrapolated to no smearing, with no zero-point, thermal or entropy terms and no spin–orbit coupling. They hold for this slab and coverage, and the slab's size wasn't varied for this case."], "doubts": ["The crystal's own narrow channels run straight through the slab, to its held back.", "Some of these results are doubtful; see the notes after them."], "reacting_bonds": {"mechanism_searched": "The reacting Ti atom gains Cl, and its N gains H. The learned potential found no product in which those two stay apart, so they may keep a dative bond (···).", "where_the_product's_search_began": "directly", "bonds_to_form": ["Ti85–Cl158", "N99–H159"], "bonds_to_break": ["Cl158–H159"], "bonds_free_to_break_or_stay": ["Ti85–N99"]}, "outcome": "No path for this step was found, so the barrier is unknown. The search ended thus: “It reacted in another way first.” The product is the lowest that a separate search with the potential found, relaxed by DFT.", "values": [{"quantity": "barrier", "definition": "No path was found.", "eV": null}, {"quantity": "reaction energy", "definition": "The energy of the surface after the step less that of the reactants apart. It's negative where the step releases energy.", "eV": {"r²SCAN+rVV10": -0.96, "HSE06-D3(BJ)": -0.9, "rev-vdW-DF2": -0.77, "RPBE": -0.15}, "agreement": "The slab's 3 methods with dispersion agree on the sign, and span 0.19 eV, or 20% of r²SCAN+rVV10's value. RPBE, without dispersion, has the same sign as r²SCAN+rVV10.", "zero_point_term_to_add_eV": {"r²SCAN+rVV10": 0.18}}], "states": {"about": "All of these are r²SCAN+rVV10's, unless a key names another method. An atom's number is its place in the cell, and a bonded neighbour is any atom within about 1.3 times the sum of the covalent radii, which at a saddle can be a mere contact. Energies count from the surface before the step, with any arriving gas far away. Stiff vibrations are the harmonic ones above 1300 cm⁻¹, of the atoms around the reacting bonds alone. A slab's gap and edges are those of the whole thin slab at its k-points, surface states and underside included, so they aren't the material's own. Where a molecule has no bound empty level, its LUMO is a state of its box. The dipole is the whole cell's, and is positive where its positive end is on top. Bader's charges are from VASP's smooth valence density, in basins that critic2 found, and in tests lay up to 0.23 e from those of our DFT code (about 6% of Si's, and 10% of H's). ", "in_order": [{"state": "the surface before the step", "is": "a minimum", "lengths_Å": {"Ti85–N99": 1.89}, "stiff_vibrations_per_cm": [3339], "bonded_neighbours_Å": {"Ti85": "F157 1.82, N99 1.89, N79 1.89, N94 1.90", "N99": "H132 1.03, Si72 1.72, Ti85 1.89"}, "bader_charges_e": {"Ti85": 2.15, "N99": -1.71}, "gap_eV": {"r²SCAN+rVV10": 2.92, "HSE06-D3(BJ)": 4.07}, "band_edges_from_the_vacuum_eV": {"r²SCAN+rVV10": {"highest_filled": -4.51, "lowest_empty": -1.59}, "HSE06-D3(BJ)": {"highest_filled": -5.12, "lowest_empty": -1.05}}, "dipole_e_Å": 0.53, "angles_deg": {"Ti85–N99–Si72": 132}}, {"state": "the arriving gas", "is": "a molecule of HCl", "lengths_Å": {"Cl158–H159": 1.28}, "stiff_vibrations_per_cm": [2979], "bonded_neighbours_Å": {"Cl158": "H159 1.28", "H159": "Cl158 1.28"}, "bader_charges_e": {"Cl158": -0.3, "H159": 0.3}, "homo_lumo_gap_eV": {"r²SCAN+rVV10": 7.79, "HSE06-D3(BJ)": 8.3}}, {"state": "the surface after the step", "is": "a minimum", "energy_eV": -0.96, "lengths_Å": {"Ti85–Cl158": 2.47, "N99–H159": 1.04, "Cl158–H159": 2.56, "Ti85–N99": 2.11}, "stiff_vibrations_per_cm": [1598, 3112, 3153], "bonded_neighbours_Å": {"Ti85": "F157 1.85, N94 1.86, N79 1.96, N99 2.11, Cl158 2.47", "N99": "H132 1.04, H159 1.04, Si72 1.76, Ti85 2.11", "Cl158": "Ti85 2.47", "H159": "N99 1.04"}, "bader_charges_e": {"Ti85": 2.17, "N99": -1.7, "Cl158": -0.72, "H159": 0.49, "sum over the atoms from the gas": -0.23}, "gap_eV": {"r²SCAN+rVV10": 2.39, "HSE06-D3(BJ)": 3.55}, "band_edges_from_the_vacuum_eV": {"r²SCAN+rVV10": {"highest_filled": -5.09, "lowest_empty": -2.7}, "HSE06-D3(BJ)": {"highest_filled": -5.68, "lowest_empty": -2.13}}, "dipole_e_Å": 0.05}]}, "structures": {"about": "Positions in Å of the reacting groups and the atoms that hold them, with the vacuum along +z. The minima and saddles are r²SCAN+rVV10's. The slab is periodic in its plane, so two bonded atoms may be printed a cell apart.", "the surface before the step": "Si72 -1.14 2.41 11.58; N79 2.00 1.33 11.46; Ti85 1.71 2.05 13.19; N94 2.21 3.88 13.23; N99 -0.14 2.38 12.98; H132 -0.47 3.06 13.67; F157 2.18 1.34 14.80", "the surface after the step": "Si72 -1.20 2.42 11.52; N79 1.97 1.37 11.57; Ti85 1.76 2.02 13.40; N94 2.22 3.81 13.21; N99 -0.27 2.42 13.00; H132 -0.39 3.33 13.49; F157 3.03 1.04 14.33; Cl158 0.76 1.94 15.66; H159 -0.81 1.81 13.65"}, "notes_on_the_results": {"doubts": ["One of the potential's lowest adsorbed complexes reacted as DFT relaxed it, by this step or another, so there may be a way with no barrier."]}, "run_times": ["r²SCAN+rVV10 relaxation in VASP, with the learned potential PET-MAD choosing the steps (157 atoms): 768 s on 16 vCPUs (AMD EPYC).", "r²SCAN+rVV10 single point in VASP, after a rough start in RPBE, 8 runs (157 to 159 atoms): 788 to 1,169 s each on 32 vCPUs (AMD EPYC, Intel Xeon).", "search for the lowest product with the learned potential PET-MAD and D3(BJ), 2 runs (159 atoms): 435 to 723 s each on 16 vCPUs (AMD EPYC).", "search for the step's paths with the learned potential PET-MAD and D3(BJ), 2 runs (159 atoms): 13,829 to 21,984 s each on 16 vCPUs (AMD EPYC).", "starts for a second search with the learned potential PET-MAD and D3(BJ), 2 runs (159 atoms): 417 to 601 s each on 8 vCPUs (AMD EPYC).", "searches for saddles and their ends with a learned potential, and not DFT, 2 runs (159 atoms): 68 to 128 s each on one shared H100.", "single points on a second search's paths with the learned potential PET-MAD and D3(BJ), 2 runs (159 atoms): 74 to 84 s each on 4 vCPUs (AMD EPYC, Intel Xeon).", "r²SCAN+rVV10 relaxation in VASP, with the learned potential PET-MAD choosing the steps, 7 runs (157 to 159 atoms): 304 to 2,055 s each on 32 vCPUs (AMD EPYC).", "r²SCAN+rVV10 relaxation of a molecule in VASP, with the learned potential PET-MAD choosing the steps (2 atoms): 57 s on 8 vCPUs (AMD EPYC).", "r²SCAN+rVV10 single point of a molecule in VASP, after a rough start in RPBE (2 atoms): 91 s on 8 vCPUs (AMD EPYC).", "r²SCAN+rVV10 search for saddles and their ends in VASP, with the learned potential PET-MAD choosing the steps, 2 runs (159 atoms): 7,126 to 10,051 s each on 32 vCPUs (AMD EPYC).", "rev-vdW-DF2 single point of a molecule in VASP, after a rough start in RPBE (2 atoms): 48 s on 8 vCPUs (AMD EPYC).", "RPBE single point of a molecule in VASP, after a rough start in RPBE (2 atoms): 26 s on 8 vCPUs (AMD EPYC).", "HSE06-D3(BJ) single point of a molecule in VASP, after a rough start in RPBE (2 atoms): 37 s on 8 vCPUs (AMD EPYC).", "rev-vdW-DF2 single point in VASP, after a rough start in RPBE, 4 runs (157 to 159 atoms): 602 to 858 s each on 16 vCPUs (AMD EPYC).", "RPBE single point in VASP, after a rough start in RPBE, 4 runs (157 to 159 atoms): 416 to 634 s each on 16 vCPUs (AMD EPYC, Intel Xeon).", "HSE06-D3(BJ) single point in VASP, after a rough start in RPBE, 4 runs (157 to 159 atoms): 1,494 to 11,485 s each on 32 vCPUs (AMD EPYC, Intel Xeon).", "r²SCAN+rVV10 force constants by finite differences in VASP, 4 runs (157 to 159 atoms): 4,148 to 5,924 s each on 32 vCPUs (AMD EPYC, Intel Xeon).", "r²SCAN+rVV10 force constants by finite differences in VASP (2 atoms): 359 s on 8 vCPUs (AMD EPYC)."]}